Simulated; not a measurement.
{"formula": "C8H8N2S", "space_group": "P-1", "property": "effective masses", "method": {"name": "r²SCAN+rVV10 without spin–orbit coupling or phonons, as the bare bands' conductivity masses, averaged over each edge's carriers at 300 K", "program": "The DFT code and BoltzTraP2 26.3.1"}, "notes": ["A carrier's mass is the harmonic mean over directions.", "The distance to the next band is the least at one k-point, among the states within 0.1 eV of the edge.", "Coordinates of k are in the reciprocal axes of the conventional cell.", "The remaining notes are on the crystal's structure and ground state.", "In a crystal of molecules, the gap in r²SCAN+rVV10 was typically 35 to 45% narrower than by G₀W₀ in our tests."], "caution": "Some of these results are doubtful; see the notes after them.", "structure": {"cell": {"a": 6.677, "b": 7.496, "c": 7.931, "alpha": 72.67, "beta": 80.84, "gamma": 90.18}, "sites": [["C", "2i", 0.0265, 0.3527, 0.2244], ["C", "2i", 0.0439, 0.6981, 0.5783], ["C", "2i", 0.0832, 0.1935, 0.5435], ["C", "2i", 0.1578, 0.8052, 0.2198], ["C", "2i", 0.2454, 0.8435, 0.0415], ["C", "2i", 0.2829, 0.6958, 0.3403], ["C", "2i", 0.2867, 0.1403, 0.4714], ["C", "2i", 0.4631, 0.6527, 0.251], ["H", "2i", 0.0438, 0.2268, 0.1816], ["H", "2i", 0.0837, 0.5614, 0.8456], ["H", "2i", 0.1748, 0.4287, 0.1854], ["H", "2i", 0.1884, 0.9279, 0.9242], ["H", "2i", 0.2779, 0.0718, 0.3687], ["H", "2i", 0.3516, 0.047, 0.5804], ["H", "2i", 0.3903, 0.2642, 0.4087], ["H", "2i", 0.416, 0.4285, 0.6931], ["N", "2i", 0.0262, 0.1403, 0.7178], ["N", "2i", 0.2219, 0.6443, 0.5212], ["S", "2i", 0.4729, 0.7447, 0.0264]], "relaxed_in": "r²SCAN+rVV10", "starting_structure": "a measured one from the Crystallography Open Database"}, "values": {"electron_mass_mₑ": 2.7, "electron_masses_by_direction_mₑ": {"along [11−1]": 1.5, "at 9° from [1−10]": 3.4, "at 10° from [101]": 6.6}, "electron_density_of_states_mass_mₑ": 3.0, "effective_density_of_conduction_states_at_300_K_per_cm3": 1.3e+20, "conduction_bottom_at": "zone-boundary point k = (0.5, −0.5, 0)", "distance_to_the_next_conduction_band_eV": 0.32, "hole_mass_mₑ": 4.4, "hole_masses_by_direction_mₑ": {"at 21° from [10−1]": 2.2, "at 9° from b": 6.8, "at 18° from [1−11]": 15}, "hole_density_of_states_mass_mₑ": 5.8, "effective_density_of_valence_states_at_300_K_per_cm3": 3.5e+20, "valence_top_at": "zone-boundary point k = (0, 0.5, 0.5)", "distance_to_the_next_valence_band_eV": 0.01}, "ground_state": {"method": "r²SCAN+rVV10", "program": "dft", "energy_above_hull_meV_per_atom": 224, "magnetic_order": "none"}, "notes_on_the_results": {"notes": ["The remaining notes are on the crystal's structure and ground state.", "Its volume ends 8% smaller than in the measured structure from which it began. The calculation leaves out thermal and zero-point expansion."], "on_the_method": {"known_error": "We have no test on crystals of molecules or on bands as narrow as its holes', whose masses depend strongly on the functional, and whose real carriers often hop as small polarons."}}, "run_times": {"this_property": ["r²SCAN+rVV10 single point with band energies, 6 runs (38 atoms, 30 k-points): from 9 s (bands at 1 k-point) to 47 s (bands at 295 k-points) on 16 vCPUs (Intel Xeon), summing to 2.6 min.", "BoltzTraP2, band interpolation and Boltzmann transport (38 atoms, 6 bands, 608 irreducible k-points): 7 s on 4 vCPUs (AMD EPYC).", "Together these used 42 vCPU-minutes."]}}